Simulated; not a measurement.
{"step": "Al(MeCp)Cl2* → AlCl2* + (MeCp)*", "abbreviations": {"MeCp": "methylcyclopentadienyl, C6H7"}, "face": "D0₂₃-ZrAl₃(110)", "about": "Part of a network of reactions for the thermal atomic layer deposition of ZrAl3 on itself. The slab was cut from the crystal at rev-vdW-DF2's lattice (a = 4.007, c = 17.296 Å), and is 8.6 Å thick, with its lowest 57% of atoms held and Al outermost. In rev-vdW-DF2 it had the lowest surface energy of 26 endings of 5 low-index faces that aren't polar, each in its smallest cell, at chemical potentials midway between those of the film's equilibria with its two neighbouring solids. In rev-vdW-DF2's tests of this slab with Cl, CO and an adatom, a finer k-mesh than the energies' moved an energy of adsorption by up to 0.03 eV (1.9%), a wider cell (where the site was the same) by 0.01 eV (0.7%), and more held layers by 0.05 eV (3.6%), where the percentages are of those energies' mean size. The film is taken to be this form of the crystal, though it may grow in another, or be amorphous.", "method": "Plane-wave PAW DFT in our DFT code. rev-vdW-DF2 made the structures and vibrations, from starts that learned potentials proposed, and r²SCAN+rVV10, optB88-vdW and RPBE are single points on those structures. optB88-vdW is close kin to rev-vdW-DF2, so their agreement shows little, and RPBE has no dispersion, so it binds large fragments too weakly. A star marks what is adsorbed. Each fragment is alone in its cell on a clean face, where a film that grows is crowded and rough. Energies are electronic, with no zero-point energy unless they say so. The slab is Al66Zr18, with its lowest 48 atoms held, in a cell of 1.47 nm² by 25 Å, with a dipole correction. Its k-mesh is 2×2 shifted for structures and 3×3 shifted for energies, which are extrapolated from a Gaussian smearing of 0.2 eV. Each energy had a search for lower electronic states. rev-vdW-DF2's also tested for a magnet, and the other methods have spin only where it found one. Wavenumbers are with the slab held still, so by the reduced mass the stretch of a bond to one of its atoms is too low, by up to about half where that atom is much the lighter. Reactants and products are each at their lowest found, and apart, from runs that aren't among those timed here. Free molecules and solids were relaxed in rev-vdW-DF2 too, in cells and meshes of their own, and each method has one cutoff for them and the slab. Atoms count as bonded within 1.22 times the sum of their covalent radii plus 0.1 Å, and hollows of different stacking aren't told apart.", "search": "The learned potential PET-MAD began 32 scans, and refined the lowest, which it also tried at 24 other places. Another learned potential climbed from 32 copies of the lowest tops. DFT tried 4 of the lowest paths, and a lower one may exist. Moves between sites and conformers are taken to be faster than the step. One calculator jumped between all these structures, which is the likely cause of any warning on its trajectory's energy.", "known_errors": ["Against 15 barriers of small molecules on Ru, Rh, Ir and NiAl, derived from measurements (three are those of functionals that match molecular beams, one of them RPBE), the mean absolute error was 0.41 eV (46% of the mean size) in rev-vdW-DF2, 0.50 (55%) in r²SCAN+rVV10, 0.35 (39%) in optB88-vdW and 0.16 (18%) in RPBE. On average rev-vdW-DF2 put the 7 from the gas 0.56 eV (77%) too low, the 5 splittings on the surface 0.29 eV (31%) too low and the 3 recombinations 0.28 eV (22%) too high. In rev-vdW-DF2, 29 differences between them of over 0.2 eV (0.87 on average) were 58% off, and 86% had the right sign. So rev-vdW-DF2 missed our pass mark (0.2 eV and 25%, with differences under 50% off and 85% right in sign). RPBE met it. Trends between faces are barely tested. No measured case had a halogen, a precursor or a large ligand, or was on Mo or a silicide.", "In all 26 whole reactions that were checked against tabulated enthalpies (of metal halides, carbonyls and RuO₄), all four methods put the way from the gaseous precursor to the film too far uphill, by a mean 1.6 to 1.9 eV a molecule (47% to 57% of the mean size). Their spread doesn't show this error, and how it's shared among the steps is unknown.", "A random 162 steps were searched again on PET-MAD alone, about three times as hard and from another seed. In rev-vdW-DF2 its top was over 0.1 eV lower (about 14% of a typical barrier) in 24, and that much higher in 11. Only 10 of the lower ones were converged saddles that lead to the products, and those were at most 0.5 eV lower.", "As a test of the program alone, VASP made r²SCAN+rVV10 single points on the same structures for 1099 steps of smaller fragments without spin. Its barriers differed from our DFT code's by a mean 0.004 eV (0.6% of their mean size), and by at most 0.03."], "outcome": "The top is a saddle that was converged on DFT's forces, with a negative curvature along its mode. DFT relaxations from its two sides gave the structures before and after it. Those could stop at 0.05 eV/Å, so either may be a shelf and no true minimum.", "top_above_the_reactants_eV": {"rev-vdW-DF2": 0.43, "r²SCAN+rVV10": 0.46, "optB88-vdW": 0.42, "RPBE": 0.42, "range": "0.04 eV, 9% of their mean size (0.04 eV without RPBE)"}, "top_above_the_free_molecule_eV": {"rev-vdW-DF2": -1.97, "r²SCAN+rVV10": -1.9, "optB88-vdW": -1.97, "RPBE": -0.59, "range": "1.38 eV, 86% of their mean size (0.07 eV without RPBE)", "signs": "agree"}, "reaction_energy_eV": {"rev-vdW-DF2": 0.18, "r²SCAN+rVV10": 0.2, "optB88-vdW": 0.17, "RPBE": -0.09, "range": "0.29 eV, 181% of their mean size (0.03 eV without RPBE)", "signs": "differ, but only by RPBE's"}, "rates": {"about": "By transition-state theory, at kT/h over the highest in free energy of the top and the two sides, with no tunnelling, diffusion or count of equivalent paths. Where two fragments meet, a constant is per site, and is to be multiplied by both coverages. The adsorbate's atoms vibrate harmonically on a rigid slab, with imaginary modes and those under 50 cm⁻¹ raised to that, which understates the entropy of what is loosely bound.", "°C": [200, 300, 400], "forward": {"rev-vdW-DF2_zero_point_change_to_the_top_eV": -0.04, "rev-vdW-DF2_prefactor_over_the_top_at_300_°C_per_s": "5.4e+12", "log10_rate_constant_per_s": {"rev-vdW-DF2": [8.6, 9.3, 9.9], "r²SCAN+rVV10": [8.2, 9.0, 9.6], "optB88-vdW": [8.6, 9.3, 9.9], "RPBE": [8.6, 9.4, 9.9], "range": [0.4, 0.4, 0.3], "range_without_RPBE": [0.4, 0.3, 0.3]}}, "backward": {"rev-vdW-DF2_zero_point_change_to_the_top_eV": -0.01, "rev-vdW-DF2_prefactor_over_the_top_at_300_°C_per_s": "3.8e+11", "log10_rate_constant_per_s": {"rev-vdW-DF2": [9.1, 9.5, 9.8], "r²SCAN+rVV10": [8.9, 9.4, 9.7], "optB88-vdW": [8.9, 9.4, 9.7], "RPBE": [6.3, 7.2, 7.9], "range": [2.8, 2.3, 1.9], "range_without_RPBE": [0.2, 0.1, 0.1]}}, "from_the_gas": {"about": "Of an ideal gas that is trapped at every collision, and then either leaves or takes this step, on 15 sites a nm².", "collisions_per_site_and_s_at_10_Pa": [6100.0, 5500.0, 5100.0], "log10_chance_per_collision": {"rev-vdW-DF2": [0.0, 0.0, 0.0], "r²SCAN+rVV10": [0.0, 0.0, 0.0], "optB88-vdW": [0.0, 0.0, 0.0], "RPBE": [0.0, -0.3, -0.8], "range": [0.0, 0.3, 0.8], "range_without_RPBE": [0.0, 0.0, 0.0]}}}, "in_rev-vdW-DF2": {"apart": {"Al(MeCp)Cl2*": "Al to 2 Al and 1 Zr; Cl to 1 Al (×2)", "AlCl2*": "Al to 4 Al and 1 Zr; Cl to 1 Al", "(MeCp)*": "C to 1 Al (×2)"}, "along_the_path": {"before": {"eV_against_the_top_on_the_structures_mesh": -0.11, "parting_Al1–C11_Å": 2.08, "bonded": "Al to 3 Al and 1 Zr; C to 1 Al; Cl to 1 Al (×2)"}, "top": {"eV_against_the_top_on_the_structures_mesh": 0.0, "parting_Al1–C11_Å": 2.47, "bonded": "Al to 4 Al and 1 Zr; C to 1 Al (×2); Cl to 1 Al"}, "after": {"eV_against_the_top_on_the_structures_mesh": -0.08, "parting_Al1–C11_Å": 3.33, "bonded": "Al to 2 Al and 1 Zr; C to 1 Al (×2); Cl to 1 Al"}}, "at_the_top": {"bonds_to_the_slab_Å": {"Al1–Zr(s)": [2.73], "Al1–Al(s)": [2.88, 2.96, 2.98, 3.09], "C7–Al(s)": [2.48], "C13–Al(s)": [2.3], "Cl16–Al(s)": [2.41]}, "own_bonds_Å": {"C2–C6": 1.49, "C6–C7": 1.42, "C7–C9": 1.42, "Al1–C11": 2.47, "C9–C11": 1.4, "C6–C13": 1.44, "C11–C13": 1.46, "Al1–Cl15": 2.22, "Al1–Cl16": 2.39}, "bader_charge_e": -1.44, "bader_charges_e": {"Al1": 1.05, "C2": 0.02, "C6": -0.11, "C7": -0.24, "C9": -0.04, "C11": -0.27, "C13": -0.38, "Cl15": -0.83, "Cl16": -0.87}, "work_function_eV": {"clean": 4.21, "with_it": 4.11}, "d_band_centre_of_the_bonded_atoms_when_clean_eV": 1.24, "largest_move_of_a_slab_atom_Å": 0.17, "wavenumbers_cm-1": "45i 34 47 60 82 102 129 130 147 155 165 181 192 223 271 286 331 413 559 580 621 729 744 778 815 852 919 951 986 989 1030 1053 1188 1204 1319 1344 1354 1386 1415 1427 1451 2915 2961 3011 3015 3097 3099 3127", "structure_Å": "Al1 0.00 0.00 1.26; C2 5.59 -0.29 2.58; H3 6.42 0.38 2.32; H4 5.68 -1.21 1.98; H5 5.69 -0.58 3.64; C6 4.26 0.36 2.38; C7 3.96 1.75 2.44; H8 4.69 2.54 2.58; C9 2.55 1.90 2.62; H10 2.03 2.85 2.75; C11 1.96 0.63 2.63; H12 1.04 0.41 3.17; C13 3.01 -0.35 2.38; H14 2.93 -1.41 2.67; Cl15 -1.62 0.86 2.52; Cl16 0.12 -2.12 2.37; Zr(s) 0.16 -0.02 -1.47; Al(s) 2.67 -0.57 0.12; Al(s) 0.65 -2.53 0.05; Al(s) -2.49 0.55 -0.28; Al(s) -0.42 2.60 -0.36; Al(s) 4.61 1.61 0.06"}}, "notes": ["No barrier was sought between the gas and its adsorbed state."], "run_times": ["a search for a fragment's poses with the learned potential PET-MAD (100 atoms): 1,007 s on 16 vCPUs (Intel Xeon).", "a search for a step's saddles with the learned potential PET-MAD (100 atoms): 1,845 s on 16 vCPUs (Intel Xeon).", "rev-vdW-DF2 search for a saddle and its ends in our DFT code, with the learned potential PET-MAD choosing the steps, 2 runs (100 atoms): 349 to 915 s each on 16 vCPUs (AMD EPYC).", "rev-vdW-DF2 relaxation of a slab in our DFT code (84 atoms): 34 s on 16 vCPUs (Intel Xeon).", "rev-vdW-DF2 single point on a slab in our DFT code, with a search for lower electronic states, 3 runs (84 to 100 atoms): 63 to 644 s each on 16 vCPUs (AMD EPYC, Intel Xeon).", "r²SCAN+rVV10 single point on a slab in our DFT code, with a search for lower electronic states, 2 runs (84 to 100 atoms): 88 to 99 s each on 16 vCPUs (AMD EPYC).", "optB88-vdW single point on a slab in our DFT code, with a search for lower electronic states, 2 runs (84 to 100 atoms): 56 to 139 s each on 16 vCPUs (AMD EPYC, Intel Xeon).", "RPBE single point on a slab in our DFT code, with a search for lower electronic states, 2 runs (84 to 100 atoms): 31 to 37 s each on 16 vCPUs (AMD EPYC).", "searches for saddles and their ends with a learned potential, and not DFT (100 atoms): 40 s on one shared H100.", "rev-vdW-DF2 force constants of an adsorbate by finite differences in our DFT code, 3 runs (100 atoms): 592 to 1,015 s each on 16 vCPUs (AMD EPYC, Intel Xeon)."]}